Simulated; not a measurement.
{"formula": "Ba4YCo3O12", "space_group": "Cm", "property": "effective masses", "method": {"name": "r²SCAN+U without spin–orbit coupling or phonons, as the bare bands' conductivity masses, averaged over each edge's carriers at 300 K", "program": "The DFT code and BoltzTraP2 26.3.1"}, "notes": ["A carrier's mass is the harmonic mean over directions.", "The distance to the next band is the least at one k-point, among the states within 0.1 eV of the edge.", "The masses are averaged over magnetic domains.", "A density-of-states mass is that of one band with both spins which would hold as many carriers.", "The moments are held in their order, which a real crystal may have lost at 300 K. Another order, even of nearly the same energy, can halve or double a heavy mass.", "Values are capped at 50 mₑ. A heavier mass is only rough, and the interpolation's noise can make it far too light.", "These masses can depend strongly on the U, and with the same U two codes differed by a quarter in one of our tests. Real carriers in such a crystal may hop as small polarons, which are left out.", "Coordinates of k are in the reciprocal axes of the conventional cell.", "The remaining notes are on the crystal's structure and ground state.", "In our tests on oxides, the gap in r²SCAN with a U missed measured ones by 0.5 eV on average, and was about as often too wide as too narrow.", "r²SCAN+U can choose the wrong magnetic order, or give one to a crystal that really has none.", "With a U, an order of the d orbitals can distort a crystal far more than it really does."], "caution": "Some of these results are doubtful; see the notes after them.", "structure": {"cell": {"a": 9.969, "b": 5.758, "c": 10.035, "beta": 109.79}, "sites": [["Ba", "2a", 0, 0, 0], ["Ba", "2a", 0.1554, 0, 0.4587], ["Ba", "2a", 0.4137, 0, 0.2347], ["Ba", "2a", 0.5704, 0, 0.7125], ["Y", "2a", 0.2857, 0, 0.8535], ["Co", "2a", 0.6985, 0, 0.0882], ["Co", "2a", 0.7864, 0, 0.349], ["Co", "2a", 0.8696, 0, 0.6114], ["O", "2a", 0.054, 0, 0.7123], ["O", "2a", 0.5067, 0, 0.9852], ["O", "2a", 0.6845, 0, 0.4791], ["O", "2a", 0.8906, 0, 0.2228], ["O", "4b", 0.1727, 0.2833, 0.2257], ["O", "4b", 0.2375, 0.2678, 0.9823], ["O", "4b", 0.3258, 0.2677, 0.7125], ["O", "4b", 0.3982, 0.2831, 0.4755]], "relaxed_in": "r²SCAN+U (U = 2.3 eV on Co)", "starting_structure": "a guess, made by putting other elements into another crystal's structure, and relaxing or resizing it with learned potentials"}, "values": {"electron_mass_mₑ": 8.7, "electron_masses_by_direction_mₑ": {"along b": 3.5, "along a": 20, "normal to the ab plane": "over 50"}, "electron_density_of_states_mass_mₑ": 8.5, "effective_density_of_conduction_states_at_300_K_per_cm3": 6.2e+20, "conduction_bottom_at": "zone-boundary point k = (0.5, 0.5, 0)", "distance_to_the_next_conduction_band_of_its_spin_eV": 0.21, "distance_to_the_conduction_bottom_of_the_other_spin_eV": 0.81, "hole_mass_mₑ": 4.2, "hole_masses_by_direction_mₑ": {"along b": 2.0, "at 10° from the normal to the ab plane": 5.6, "at 10° from a": 30}, "hole_density_of_states_mass_mₑ": 4.5, "effective_density_of_valence_states_at_300_K_per_cm3": 2.4e+20, "valence_top_at": "near k = (0.42, 0, −0.17)", "distance_to_the_next_valence_band_of_its_spin_eV": 0.09, "distance_to_the_valence_top_of_the_other_spin_eV": 0.23}, "ground_state": {"method": "r²SCAN+U", "program": "dft", "energy_above_hull_meV_per_atom": 19, "magnetic_order": "ferromagnetic"}, "notes_on_the_results": {"notes": ["Electrons, whose edge lies at the zone-boundary point k = (0.5, 0.5, 0): 3.48 mₑ along b, 19.5 along a and 150 normal to the ab plane, with a harmonic mean of 8.68. Their density-of-states mass, that of one band with both spins which would hold as many carriers as all their valleys do, is 8.46 mₑ. At the edge's own wavevector, the next band of its spin lies 0.44 eV higher. Among the states within 0.1 eV of the edge, that vertical distance falls to about 0.21 eV. The other spin's edge lies about 0.81 eV higher.", "HSE06 puts the valence top at Γ, so the holes' masses may differ from these.", "The gap of these bands, 0.40 eV, is well under HSE06's, 1.64, but HSE06 can overstate the gaps of such compounds, so either may be the nearer.", "The real crystal may be a metal, without these band edges.", "The remaining notes are on the crystal's structure and ground state.", "The crystal's relaxation began in space group C2/m with 20 atoms in the primitive cell, and didn't keep that symmetry."], "on_the_method": {"known_error": "We have no test on magnets or on bands as narrow as its electrons' and holes', whose masses depend strongly on the functional and the U, and whose real carriers often hop as small polarons."}}, "run_times": {"this_property": ["r²SCAN+U single point with band energies, 6 runs (20 atoms, 168 k-points, spin-polarised): from 71 s (bands at 14 k-points) to 3.1 min (bands at 320 k-points) on 16 vCPUs (AMD EPYC), summing to 12 min.", "BoltzTraP2, band interpolation and Boltzmann transport (20 atoms, 11 bands, 377 irreducible k-points): 11 s on 4 vCPUs (AMD EPYC).", "Together these used 3.2 vCPU-hours."]}}